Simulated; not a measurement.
{"series": "Knocking atoms off Si(110), with one H on each top Si atom, then modified (added H: 2 in the cell, or 1.6 per nm²), along the normal", "what_changes": "the kicked atoms", "about": "These values are gathered from the members' own records, and the series may have further members that aren't given here. A pair of members is compared in the methods that have both. The methods disagree on it if two put it in opposite orders, each by more than any stated margin, and it's otherwise too close to tell if one is within that margin. Signs are counted likewise. A percentage is null where the mean size is within the margin. Agreement between methods doesn't show that they're right.", "quantities": [{"quantity": "the least kick that takes it off, in eV", "methods_and_checks": ["Molecular dynamics in r²SCAN in VASP, on few k-points, with each threshold found to within 3%. Where surfaces are compared, each has one site, chosen for its few bonds to the host, and beside a foreign atom if any is. It needn't be the easiest site. A group's atoms all get the same velocity, and the threshold for a recoil of just one of them could be quite different. A sample was searched again in other functionals. Three thresholds in r²SCAN were checked against electron-beam damage. A threshold's largest part is the energy to free an atom, which was checked by 24 elements' cohesive energies, without zero-point or spin–orbit terms. In r²SCAN those are a mean of 0.36 eV (6%) off, and the differences between elements 0.51 eV (25%), of which 94% have the right sign. The three thresholds meet the marks that were set beforehand, but those differences miss theirs, of 20%, so a comparison between elemental solids is rough."], "members": [{"member": "H from atom 83, with 1 bond to Si", "r²SCAN": 3.79}, {"member": "SiH₂ from atom 61, with 2 bonds to Si", "r²SCAN": 6.66}]}, {"quantity": "the frozen removal energy, in eV", "methods_and_checks": ["In VASP, on few k-points. The energy to take the kicked atoms far away with every atom frozen, theirs and the slab's, as single points on the r²SCAN structure. The slab and the free atoms are each neutral, and each the lowest that a few starting spins led to. The other methods start from r²SCAN's electronic states, and only rVV10 has long-range dispersion. Nothing relaxes, so it's more than a desorption energy. It can't be measured."], "members": [{"member": "H from atom 83, with 1 bond to Si", "r²SCAN": 3.64, "r²SCAN+rVV10": 3.65, "PBEsol": 3.65, "RPBE": 3.5, "HSE06": 3.63}, {"member": "SiH₂ from atom 61, with 2 bonds to Si", "r²SCAN": 5.29, "r²SCAN+rVV10": 5.45, "PBEsol": 5.28, "RPBE": 4.66, "HSE06": 5.26}], "agreement": {"margin": 0.1, "all methods": {"on_each_member's_sign": {"agree": 2, "disagree": 0}, "on_each_pair's_order": {"agree": 1, "disagree": 0}}, "r²SCAN+rVV10 against r²SCAN": {"on_each_member's_sign": {"agree": 2, "disagree": 0}, "on_each_pair's_order": {"agree": 1, "disagree": 0}, "mean_difference": 0.085, "mean_absolute_difference_as_percent_of_the_mean_size": 1.9, "mean_absolute_difference_in_changes_between_members_as_percent_of_their_mean_size": 9.1}, "PBEsol against r²SCAN": {"on_each_member's_sign": {"agree": 2, "disagree": 0}, "on_each_pair's_order": {"agree": 1, "disagree": 0}, "mean_difference": 0.0, "mean_absolute_difference_as_percent_of_the_mean_size": 0.2, "mean_absolute_difference_in_changes_between_members_as_percent_of_their_mean_size": 1.2}, "RPBE against r²SCAN": {"on_each_member's_sign": {"agree": 2, "disagree": 0}, "on_each_pair's_order": {"agree": 1, "disagree": 0}, "mean_difference": -0.385, "mean_absolute_difference_as_percent_of_the_mean_size": 8.6, "mean_absolute_difference_in_changes_between_members_as_percent_of_their_mean_size": 29.7}, "HSE06 against r²SCAN": {"on_each_member's_sign": {"agree": 2, "disagree": 0}, "on_each_pair's_order": {"agree": 1, "disagree": 0}, "mean_difference": -0.02, "mean_absolute_difference_as_percent_of_the_mean_size": 0.4, "mean_absolute_difference_in_changes_between_members_as_percent_of_their_mean_size": 1.2}}}]}